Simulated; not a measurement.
{"formula": "Zr2ON2", "space_group": "P1", "property": "Bader charges", "method": {"name": "r²SCAN, with Bader's analysis of the density", "program": "our DFT code", "known_error": "In our tests on over 100 crystals, our DFT code's and VASP's mean charges of an element differed by 0.01 e in the median, and by about 0.3 e at most, in perchlorates, where our DFT code's match a calculation with all the electrons."}, "notes": ["Sites are numbered by element in the order of the structure's list, and are given only where an element's atoms differ by 0.05 e or more.", "A Bader charge is not an oxidation state: in a salt it's usually smaller, and in an alloy it also counts how the atoms share the space.", "Our own script averages the atoms' charges, and gives any maximum of the density on a bond between two like atoms of a non-metal or metalloid to those atoms.", "The remaining notes are on the crystal's structure and ground state.", "The gap in r²SCAN is typically 20 to 30% too narrow, by our tests."], "structure": {"cell": {"a": 8.774, "b": 8.786, "c": 8.789, "alpha": 109.6, "beta": 109.26, "gamma": 109.44}, "sites": [["Zr", "1a", 0, 0, 0], ["Zr", "1a", 0.0034, 0.5023, 0.5086], ["Zr", "1a", 0.0374, 0.2762, 0.8171], ["Zr", "1a", 0.2107, 0.24, 0.5273], ["Zr", "1a", 0.24, 0.5199, 0.2684], ["Zr", "1a", 0.2491, 0.0203, 0.7968], ["Zr", "1a", 0.2895, 0.8143, 0.0406], ["Zr", "1a", 0.4708, 0.7875, 0.7543], ["Zr", "1a", 0.5005, 0.0689, 0.571], ["Zr", "1a", 0.5059, 0.5633, 0.0815], ["Zr", "1a", 0.5321, 0.2773, 0.3246], ["Zr", "1a", 0.719, 0.7393, 0.5372], ["Zr", "1a", 0.7426, 0.5329, 0.7813], ["Zr", "1a", 0.761, 0.031, 0.2987], ["Zr", "1a", 0.7841, 0.3137, 0.0376], ["Zr", "1a", 0.9555, 0.7693, 0.2472], ["O", "1a", 0.0234, 0.7522, 0.0228], ["O", "1a", 0.2209, 0.9876, 0.5156], ["O", "1a", 0.2674, 0.4945, 0.5251], ["O", "1a", 0.2957, 0.2985, 0.8167], ["O", "1a", 0.4847, 0.7979, 0.515], ["O", "1a", 0.526, 0.7949, 0.0152], ["O", "1a", 0.7369, 0.2526, 0.2378], ["O", "1a", 0.7844, 0.2876, 0.7727], ["N", "1a", 0.0084, 0.2571, 0.0565], ["N", "1a", 0.0272, 0.5784, 0.3054], ["N", "1a", 0.2119, 0.7554, 0.7563], ["N", "1a", 0.2399, 0.5606, 0.0448], ["N", "1a", 0.2827, 0.0712, 0.0581], ["N", "1a", 0.4766, 0.4832, 0.2741], ["N", "1a", 0.4798, 0.3012, 0.552], ["N", "1a", 0.5143, 0.0141, 0.3233], ["N", "1a", 0.5252, 0.061, 0.8295], ["N", "1a", 0.7062, 0.5154, 0.0116], ["N", "1a", 0.7158, 0.766, 0.7989], ["N", "1a", 0.7595, 0.8004, 0.3275], ["N", "1a", 0.7959, 0.5384, 0.5584], ["N", "1a", 0.9796, 0.2701, 0.5583], ["N", "1a", 0.9809, 0.9956, 0.7375], ["N", "1a", 0.9947, 0.0402, 0.2563]], "relaxed_in": "r²SCAN", "starting_structure": "a calculated one from the Materials Project"}, "values": {"mean_charges_e": {"Zr": 2.46, "O": -1.41, "N": -1.76}, "charges_of_unlike_sites_e": {"Zr1": 2.43, "Zr2": 2.45, "Zr3": 2.46, "Zr4": 2.49, "Zr5": 2.45, "Zr6": 2.44, "Zr7": 2.47, "Zr8": 2.5, "Zr9": 2.5, "Zr10": 2.44, "Zr11": 2.44, "Zr12": 2.43, "Zr13": 2.47, "Zr14": 2.47, "Zr15": 2.46, "Zr16": 2.45}, "mean_basin_volumes_Å3": {"Zr": 10.9, "O": 13.4, "N": 15.0}}, "ground_state": {"method": "r²SCAN", "program": "our DFT code", "energy_above_hull_meV_per_atom": 0, "magnetic_order": "none"}, "run_times": {"this_property": ["Our DFT code, r²SCAN single point with Bader charges (40 atoms, 96 k-points): 65 s on 16 vCPUs (AMD EPYC)."]}}